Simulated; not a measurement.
{"formula": "Sr2Ir", "space_group": "Fm-3m", "property": "surface energy and work function", "of": {"face": "(3 3 1)", "termination": "Sr, with Ir at 0.41 Å beneath it as cut"}, "method": {"name": "r²SCAN on a slab", "program": "dft", "known_error": "In our r²SCAN tests, work functions were 0.2 eV too low on average and up to 0.7 (37 faces of 16 crystals), and five elements' mean surface energies within 21% of measurement; compounds' are untested."}, "notes": ["The surface stress is rough: in our test on one face of a metal, it went from 0.8 to 1.9 N/m with the mesh and the thickness.", "The cut breaks 12.3 Sr–Sr (3.61 Å) and 10.6 Sr–Ir (3.12 Å) bonds per nm², for the two new faces together.", "The slab is bare and stoichiometric. A learned potential (PET-OMat) chose its cut and starting positions, from which r²SCAN relaxed it. A reconstruction may have been missed, and no other thickness was tried.", "The values leave out spin–orbit coupling."], "values": {"surface_energy_J_per_m2": 0.61, "work_function_eV": 2.58, "tensile_surface_stress_averaged_over_directions_N_per_m": 1.2, "outer_atoms_move_out_from_slab_middle_A": {"Sr": -0.06}}, "structure": {"cell": {"a": 7.212}, "sites": [["Sr", "8c", 0.25, 0.25, 0.25], ["Ir", "4a", 0, 0, 0]], "relaxed_in": "r²SCAN", "starting_structure": "a calculated one from the Materials Project", "slab": {"atoms": 27, "thickness_A": 14.9, "surface_cell": {"a": 5.1, "b": 11.4, "gamma": 77.1}}}, "ground_state": {"method": "r²SCAN", "program": "dft", "energy_above_hull_meV_per_atom": 156, "magnetic_order": "none"}, "run_times": {"this_property": ["The learned potential PET-OMat, first guess at the structure, which DFT may not use (3 atoms): 8 s on 4 vCPUs (AMD EPYC).", "The learned potential PET-OMat, screening and relaxations of candidate slabs, 3 runs (at most 112 atoms): from 42 s (1 face) to 4.9 min (8 faces) on 16 vCPUs (AMD EPYC), summing to 6.3 min.", "r²SCAN relaxation in a fixed cell (12 atoms, 64 k-points, cell with vacuum, 4 steps): 13 s on 4 vCPUs (AMD EPYC 9R45).", "r²SCAN single point, 2 runs: 10 s (3 atoms, 1,936 k-points) and 14 s (12 atoms, 121 k-points, cell with vacuum) on 4 vCPUs (AMD EPYC).", "r²SCAN single point, 2 runs: 25 s (6 atoms, 1,144 k-points) and 26 s (3 atoms, 2,200 k-points) on 16 vCPUs (AMD EPYC).", "r²SCAN relaxation in a fixed cell, 3 runs (cell with vacuum): from 20 s (18 atoms, 40 k-points, 4 steps) to 75 s (27 atoms, 32 k-points, 5 steps) on 16 vCPUs (AMD EPYC), summing to 2.4 min.", "r²SCAN single point, 3 runs (cell with vacuum): from 20 s (18 atoms, 88 k-points) to 65 s (27 atoms, 55 k-points) on 16 vCPUs (AMD EPYC), summing to 2.3 min.", "r²SCAN single point (3 atoms, 2,288 k-points): 54 s on 4 vCPUs (AMD EPYC).", "Together these used 3.3 vCPU-hours.", "These runs were for 4 cuts of its faces together."]}}